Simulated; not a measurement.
{"formula": "Sr3SnO", "space_group": "Pm-3m", "property": "point defect", "of": {"defect": "interstitial H"}, "method": {"name": "HSE06 supercell at one k-point, with the atoms held where r²SCAN+rVV10 left them after a search in PBEsol, and corrected for its size", "program": "VASP 6.6.1, with our DFT code for the band gap and the permittivities, our DFT code for the step to the valence-band top, and pydefect 0.10.1 for the correction", "known_error": "Hydrogen's levels were 0.09 eV from measured ones on average in eight semiconductors; those tests had no host whose gap r²SCAN closes. Any check of this hybrid's levels against measurement, here or in the notes, used r²SCAN's step from the supercell's highest filled level to the valence-band top. None was repeated with the hybrid's own step, which is used here. That step is calculated in our DFT code, and is taken to be the same in VASP."}, "notes": ["Only its likeliest places were calculated, so a lower one may have been missed. Only the nearest neighbours are listed, so longer bonds may be left out.", "The values leave out spin–orbit coupling."], "caution": "The crystal's structure or ground state is in some doubt; see the notes after the results.", "values": {"host_band_gap_eV": 0.16, "stable_charges": [1, -1], "further_charges_may_be_stable": true, "transition_levels": [{"charges": "+1/-1", "above_valence_band_eV": 0.1, "below_conduction_band_eV": 0.06}]}, "structure": {"cell": {"a": 5.121}, "sites": [["Sr", "3c", 0, 0.5, 0.5], ["Sn", "1a", 0, 0, 0], ["O", "1b", 0.5, 0.5, 0.5]], "relaxed_in": "r²SCAN+rVV10", "starting_structure": "a calculated one from the Materials Project"}, "ground_state": {"method": "r²SCAN+rVV10", "program": "our DFT code", "energy_above_hull_meV_per_atom": 0, "magnetic_order": "none"}, "notes_on_the_results": {"notes": ["Charges from +1 to −1 were calculated, in a supercell of 50 atoms whose images lie 11.5 Å apart. There, at one mean-value k-point, away from Γ, VASP relaxed twelve defect structures with PBEsol, and then, with r²SCAN+rVV10, the best at each charge that the defect held. A relaxation stops, often at its first step in the second functional, once it is predicted to gain under 4 meV more in the first or 8 meV in the second, and that gain is counted. One that runs out of steps may have up to 50 meV left. The size correction (after Kumagai and Oba) uses a static permittivity of 47, from our DFT code's perturbation theory with r²SCAN. That functional gives this crystal next to no gap, so the permittivity is a rough one, from a coarse k-mesh that avoids the points of high symmetry.", "VASP then ran HSE06 on three of the defect's structures and on the perfect cell, with the atoms held. Those are the states that were stable in r²SCAN or might become so, and the hybrid hasn't tested any other charge. The valence-band top is the perfect cell's highest level, moved by HSE06's own step from its k-point to the true top, and the gap of 0.2 eV is HSE06's by our DFT code. The step from the perfect cell's highest filled level to the valence-band top is 0.66 eV, by two HSE06 runs in our DFT code on r²SCAN+rVV10's structures: the perfect supercell at its one k-point, and the crystal's own cell on a k-mesh. Having only one k-point shifts that level, usually downwards through the exact exchange, and counting the step from it cancels that error.", "As the Fermi level rises through the gap, the defect's charge goes from +1 to −1. (+1/−1) lies 0.10 eV above the valence-band top and 0.06 eV below the conduction-band bottom. It takes more than one electron at once, but there the charge 0 lies 0.06 eV higher by a hydrogen-like estimate, so near that a negative U isn't shown.", "Counting from the valence-band top, the study from r²SCAN+rVV10's energies, in the same gap, has (+1/−1) at 0.09 eV.", "At a charge of +1, it has 1 Sn at 1.90 Å. At a charge of −1, it has 4 Sr at 2.44 Å and 2 Sn at 2.80 Å.", "The level (+1/−1) lies so near the valence-band top that the charge +1 may not be stable. The level (+1/−1) lies so near the conduction-band bottom that the charge −1 may not be stable.", "The remaining notes are on the crystal's structure and ground state.", "The ground state's bands, in r²SCAN+rVV10, touch or overlap only slightly, and that functional can close a real gap."]}, "run_times": {"this_property": ["Our DFT code, r²SCAN single point, 2 runs (5 atoms): 6 s (5×5×5 k-mesh) and 9 s (686 k-points) on 4 vCPUs (AMD EPYC).", "Our DFT code, r²SCAN single point with band energies, 4 runs (5 atoms): from 5 s (128 k-points, bands at 4 k-points) to 22 s (500 k-points, bands at 204 k-points) on 4 vCPUs (AMD EPYC), summing to 47 s.", "Our DFT code, HSE06 single point (5 atoms, 108 k-points): 8 s on 16 vCPUs (AMD EPYC).", "Our DFT code, HSE06 single point with band energies, 3 runs (5 atoms, 108 k-points, bands at 2 k-points): 16 to 23 s each on 16 vCPUs (AMD EPYC), summing to 59 s.", "Our DFT code, r²SCAN DFPT permittivity and Born charges with their ground state (5 atoms, 54 k-points): 31 s on 4 vCPUs (AMD EPYC).", "Our DFT code, r²SCAN DFPT Γ-point phonons with their ground state (5 atoms, 54 k-points): 1.8 min on 4 vCPUs (AMD EPYC).", "pydefect, finite-size charge corrections, 14 runs: 2 to 4 s each on 4 vCPUs (Intel Xeon), summing to 34 s.", "Our DFT code, HSE06 single point of the perfect supercell for the step to the valence-band top (50 atoms, 1 k-point): 41 s on 16 vCPUs (Intel Xeon).", "Our DFT code, HSE06 single point with band edges for the step to the valence-band top (5 atoms, 125 k-points): 18 s on 16 vCPUs (Intel Xeon).", "Its runs, timed or not, include those on the perfect crystal, and the semilocal search for the defect's structures."]}}